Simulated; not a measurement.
{"formula": "Nb2RuB2", "space_group": "P4/mbm", "property": "relaxed structure and formation energy", "method": {"name": "r²SCAN", "program": "dft", "known_error": "On alloys and other crystals with few anions or none in our tests, it missed measured formation enthalpies by 0.05 eV per atom and volumes by 1.5% on average. Its competing phases and elements may have used any of our builds. Put on one zero, their energies agreed within 0.13 meV per atom in nine of ten, but about one magnetic run in fifty ended in another state."}, "notes": ["A learned potential took the relaxation's first steps, and DFT finished it. No distortion of lower symmetry was looked for, except any that an order of spins or orbitals brings, so the crystal may be unstable against one.", "The hull is built from a list of measured and predicted phases of these elements, in the same method. Most of those were relaxed by a learned potential and then loosely by DFT, which in a few left the potential's cell as it was.", "In our tests the cohesive energies of 22 transition metals missed by 0.4 eV per atom on average, and a compound carries its elements' errors in proportion.", "The states at the Fermi level are averaged over about 0.1 eV.", "The formation energy is relative to bcc Nb, hcp Ru and α-rhombohedral B.", "Our list of phases has no other structure of this formula, so none was compared."], "values": {"formation_energy_eV_per_atom": -0.678, "energy_above_hull_meV_per_atom": 44, "cohesive_energy_eV_per_atom": 6.99, "band_gap_eV": 0.0, "states_at_fermi_level_per_eV_per_atom": 0.48, "unenhanced_sommerfeld_coefficient_mJ_per_K2_per_mol_of_atoms": 1.12, "density_g_per_cm3": 8.64, "volume_Å3_per_atom": 11.86, "magnetic_order": "none", "dimensions_of_bonding": 3, "is_polar": false, "nearest_neighbours_Å": {"B–B": 1.88, "Ru–B": 2.36, "Nb–B": 2.45}, "neighbours": {"Nb": "6 B at 2.45 Å, 4 Ru at 2.76 Å and 7 Nb (1 at 2.92, 4 at 3.05 and 2 at 3.45 Å)", "Ru": "4 B at 2.36 Å and 8 Nb at 2.76 Å", "B": "1 B at 1.88 Å, 2 Ru at 2.36 Å and 6 Nb at 2.45 Å"}, "shortest_distances_of_other_pairs_Å": {"Ru–Ru": 3.45}, "lowest_mixture_of_other_formulas": [{"formula": "NbB", "space_group": "Cmcm", "share_of_atoms": 0.436, "formation_energy_eV_per_atom": -0.851, "structure_is_from": "the Materials Project"}, {"formula": "Nb7Ru6B8", "space_group": "P6/m", "share_of_atoms": 0.382, "formation_energy_eV_per_atom": -0.673, "structure_is_from": "the Materials Project"}, {"formula": "Nb3Ru5B2", "space_group": "P4/mbm", "share_of_atoms": 0.182, "formation_energy_eV_per_atom": -0.517, "structure_is_from": "the Materials Project"}], "energy_above_that_mixture_meV_per_atom": 44}, "structure": {"cell": {"a": 5.859, "c": 3.454}, "sites": [["Nb", "4g", 0.1765, 0.6765, 0], ["Ru", "2b", 0, 0, 0.5], ["B", "4h", 0.3865, 0.8865, 0.5]], "relaxed_in": "r²SCAN", "before_relaxation": {"source": "a calculated one from the Alexandria database", "space_group": "P4/mbm", "cell": {"a": 5.894, "c": 3.477}, "sites": [["Nb", "4g", 0.1767, 0.6767, 0], ["Ru", "2b", 0, 0, 0.5], ["B", "4h", 0.3869, 0.8869, 0.5]]}}, "notes_on_the_results": {"notes": ["No lower state came from starting with parallel or opposed spins. The first, coarse run had moments, which died in the relaxation."]}, "run_times": {"relaxation_and_ground_state": ["The learned potential PET-MAD, first guess at the structure, which DFT may not use (10 atoms): 16 s on 4 vCPUs (AMD EPYC).", "r²SCAN single point, 11 runs: from 6 s (10 atoms, 250 k-points, light settings) to 39 s (20 atoms, 150 k-points, spin-polarised, light settings) on 4 vCPUs (Intel Xeon), summing to 3.5 min.", "r²SCAN single point, 2 runs (20 atoms, spin-polarised, light settings): 6 s (126 k-points) and 15 s (5×5×5 k-mesh) on 16 vCPUs.", "r²SCAN relaxation, 3 runs (10 atoms): from 6 s (720 k-points, 4 steps) to 19 s (350 k-points, spin-polarised, 6 steps) on 16 vCPUs, summing to 41 s.", "r²SCAN single point with band energies (10 atoms, 384 k-points, bands at 188 k-points): 4 s on 16 vCPUs (AMD EPYC).", "Together these used 33 vCPU-minutes."]}}